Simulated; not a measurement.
{"formula": "LiMgAs", "space_group": "F-43m", "property": "effective masses", "method": {"name": "r²SCAN without spin–orbit coupling or phonons, as the bare bands' conductivity masses, averaged over each edge's carriers at 300 K", "program": "The DFT code and BoltzTraP2 26.3.1", "known_error": "In our tests against HSE06 with spin–orbit coupling, r²SCAN's mean masses were 8% off for the electrons of 12 semiconductors and 13% off for the holes of nine, which were mostly too light."}, "notes": ["The distance to the next band is the least at one k-point, among the states within 0.1 eV of the edge.", "Spin–orbit coupling splits a degenerate valence top, and in our tests on nine cubic crystals made the holes' density-of-states mass 1.8 times lighter.", "The remaining notes are on the crystal's structure and ground state.", "The gap in r²SCAN is typically 20 to 30% too narrow, by our tests."], "values": {"electron_mass_mₑ": 0.31, "electron_density_of_states_mass_mₑ": 0.68, "effective_density_of_conduction_states_at_300_K_per_cm3": 1.4e+19, "conduction_bottom_at": "X", "distance_to_the_next_conduction_band_eV": 1.87, "hole_mass_mₑ": 0.63, "hole_density_of_states_mass_mₑ": 2.5, "effective_density_of_valence_states_at_300_K_per_cm3": 9.8e+19, "valence_top_at": "Γ", "distance_to_the_next_valence_band_eV": 0.0}, "structure": {"cell": {"a": 6.164}, "sites": [["Li", "4a", 0, 0, 0], ["Mg", "4b", 0.5, 0.5, 0.5], ["As", "4c", 0.25, 0.25, 0.25]], "relaxed_in": "r²SCAN", "starting_structure": "a calculated one from the Materials Project"}, "ground_state": {"method": "r²SCAN", "program": "dft", "energy_above_hull_meV_per_atom": 0, "magnetic_order": "none"}, "notes_on_the_results": {"notes": ["Three bands meet at the valence top."]}, "run_times": {"this_property": ["r²SCAN single point with band energies, 7 runs (3 atoms, 6×6×6 k-mesh): from 4 s (bands at 45 k-points) to 8 s (bands at 320 k-points) on 4 vCPUs (AMD EPYC), summing to 39 s.", "BoltzTraP2, band interpolation and Boltzmann transport (3 atoms, 4 bands, 649 irreducible k-points): 38 s on 4 vCPUs (Intel Xeon).", "Together these used 5.1 vCPU-minutes."]}}